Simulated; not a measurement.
{"material": "amorphous Si₈₄Ca₁₆ oxynitride with 18% N", "nominal_atomic_percent": {"Ca": 5.95, "N": 11.3, "O": 51.49, "Si": 31.25}, "how_its_cells_were_made": "The learned potential PET-MAD-S 1.6 cooled 6 melts of about 101 atoms (starting temperature 3800 to 4400 K) at 83 to 96 K/ps, with its pressure corrected to DFT's, to 45% of their starting temperature, and then to 300 K in a few ps. VASP, in r²SCAN+rVV10 without spin, then relaxed each glass's atoms and volume at 0 K. Springs kept the hot anions from pairing. So fast a quench leaves more disorder than a real glass has, and the composition may really crystallise or unmix.", "cells": 6, "density": {"method": "The volume that VASP's r²SCAN+rVV10 gave after the learned potential's quench.", "known_error": "It was 4% from the measured density (root mean square) in 45 oxide glasses and dense films.", "g_per_cm3": 2.55}, "thermal_conductivity": {"method": "Calculated by the harmonic theory of Allen and Feldman, in r²SCAN+rVV10 without spin, by our plane-wave PAW DFT code. That relaxed each cell's atoms again at its volume, to 0.003 eV/Å, and found its force constants by perturbation theory, at 500 eV and Γ. They were interpolated to 4×4×4 wavevectors, with the long-ranged forces of the Born charges. A mode's diffusivity sums its couplings to the others by the heat flux, and we gave that sum's delta function a Gaussian's standard deviation of 1.4 to 1.5 meV, which is four spacings of the lower half of the modes. The modes have Bose–Einstein statistics, and the structure is frozen at every temperature. Anharmonicity, the long free paths of sound waves, any electrons' heat and a film's interfaces are left out.", "known_error": "It usually reads low, and it failed its check on films. For about 55 bulk oxide glasses at room temperature, it gave a median 0.8 of the measured value, and 0.65 to 1.1 for eight in ten. About a quarter of those were measured as diffusivities, which we multiplied by our own heat capacities. For 19 oxide and nitride films the median was 0.8 too, but that range was 0.5 to 1.6, and it predicted the changes between one laboratory's films no better than assuming none. In–Zn and In–Ga–Zn oxides read 0.45 to 0.75, and no oxide of Hf or Zr could be checked. Other temperatures are nearly unchecked, and the cold values can be much lower still, as Si₃N₄'s was at 100 K.", "numerical_tests": "In tests on three to fourteen oxide cells each, other k-points, a higher cutoff or HSE06 moved the value at 300 K by under 2%. Twice the atoms moved Al₂O₃'s by 2%, and SiO₂'s by −1 ± 8%. VASP's force constants, with our own sum, agreed within 3% in two cells.", "at_300_k_w_per_m_k": 0.904, "its_standard_error_over_the_cells": 0.02, "by_cell_at_300_k_w_per_m_k": {"1": 0.888, "2": 0.859, "3": 0.983, "4": 0.875, "5": 0.89, "6": 0.927}, "thermal_diffusivity_at_300_k_mm2_per_s": 0.49, "by_temperature_w_per_m_k": {"100 K": 0.427, "150 K": 0.61, "200 K": 0.74, "250 K": 0.833, "300 K": 0.904, "400 K": 1.0, "500 K": 1.06, "600 K": 1.1}}, "minimum_thermal_conductivity": {"method": "Cahill and Pohl's formula, for comparison, with the speeds of sound from Voigt's averages of VASP's r²SCAN+rVV10 elastic constants. For those a learned potential proposed how the ions follow a strain.", "known_error": "For about 75 oxides and nitrides, the value at 300 K was a median 1.0 times the measured one, and 0.7 to 1.6 for eight in ten. Such cells' Young's moduli average about a fifth under the measured ones, so the speeds are probably a tenth low.", "longitudinal_and_transverse_speeds_km_per_s": [6.43, 3.7], "at_300_k_w_per_m_k": 1.1, "at_high_temperature_w_per_m_k": 1.3}, "thermodynamics": {"method": "Our harmonic sums over the same r²SCAN+rVV10 modes of our DFT code, at constant volume.", "known_error": "They weren't checked against measurements. They leave out anharmonicity, expansion, the glass transition and the configurational entropy.", "heat_capacity_j_per_g_k": {"100 K": 0.253, "150 K": 0.403, "200 K": 0.529, "250 K": 0.635, "300 K": 0.723, "400 K": 0.855, "500 K": 0.944, "600 K": 1.0}, "vibrational_entropy_at_300_k_j_per_k_and_mole_of_atoms": 14.1, "zero_point_energy_mev_per_atom": 100.0}, "vibrations": {"method": "Our sums over the same harmonic r²SCAN+rVV10 modes and Allen–Feldman diffusivities of our DFT code, with the cells pooled. A participation ratio is 1 where all atoms share a mode's energy equally.", "known_error": "They weren't checked against measurements. In four cells of various glasses, VASP's wavenumbers agreed within about 5 cm⁻¹ (root mean square). So small a cell describes the lowest band poorly, and overstates a localised mode's participation ratio.", "columns": ["per cent of the modes", "their mean diffusivity in mm²/s", "per cent of the conductivity at 300 K", "their mean participation ratio at Γ", "per cent of the infrared intensity at Γ, by the Born charges of every cell"], "by_wavenumber_per_cm": {"0 to 100": [5.0, 0.907, 15.0, 0.32, 0.3], "100 to 200": [12.6, 0.672, 27.1, 0.39, 1.4], "200 to 300": [12.7, 0.552, 20.9, 0.45, 2.3], "300 to 400": [13.3, 0.458, 16.3, 0.48, 4.4], "400 to 500": [11.9, 0.365, 10.1, 0.45, 9.8], "500 to 600": [6.3, 0.255, 3.2, 0.37, 4.1], "600 to 700": [5.3, 0.278, 2.3, 0.34, 3.9], "700 to 800": [6.8, 0.236, 2.0, 0.29, 6.4], "800 to 900": [6.0, 0.146, 0.9, 0.19, 11.6], "900 to 1000": [5.9, 0.147, 0.6, 0.13, 20.6], "1000 to 1100": [7.5, 0.213, 0.9, 0.18, 21.0], "1100 to 1200": [5.0, 0.261, 0.6, 0.16, 10.5], "1200 to 1300": [1.6, 0.195, 0.1, 0.06, 3.3], "1300 to 1400": [0.2, 0.04, 0.0, 0.02, 0.4]}}, "dielectric_response": {"method": "Perturbation theory in r²SCAN+rVV10 by our DFT code, on a shifted 2×2×2 mesh, with the ions' part from the harmonic modes at Γ. One soft mode can dominate that part in a cell, so these are medians over every cell.", "known_error": "These weren't themselves checked against measurements. In 356 oxide cells both constants were a median 2% above those of a method in VASP, whose static constant erred by about 25% against measured oxides. That one was 1.6 to 1.8 times too high for five of nine films with much La or Zr, and only 0.4 to 0.6 of the four highest measured constants, those of Nb₂O₅, SrTa₂O₆, LaLuO₃ and a bismuth borate.", "electronic_dielectric_constant": 2.59, "static_dielectric_constant": 5.87, "mean_born_charges_e": {"Ca": 2.35, "N": -2.06, "O": -1.74, "Si": 3.17}}, "run_times": ["r²SCAN+rVV10 relaxation, perturbation theory with a field and Allen–Feldman sums in our DFT code, 6 runs (97 to 105 atoms): 337 to 481 s each on 16 vCPUs (AMD EPYC)."]}